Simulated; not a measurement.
{"formula": "CaMg3(CO3)4", "space_group": "R32", "property": "band gap under pressure", "method": {"name": "r²SCAN, from cells of slightly less and more volume with the shape and atoms relaxed, at 0 K", "program": "dft", "known_error": "In our tests of r²SCAN on nine mostly stiff crystals without moments, the gap's dE/d ln V was on average 1.0 eV from the measured one and its dE/dP 7 meV per GPa, though a soft crystal's error per GPa can be many times that."}, "notes": ["The remaining notes are on the crystal's structure and ground state.", "The gap in r²SCAN is typically 20 to 30% too narrow, by our tests."], "structure": {"cell": {"a": 9.507, "c": 7.773}, "sites": [["Ca", "3a", 0, 0, 0], ["Mg", "9d", 0.5438, 0, 0], ["C", "3b", 0, 0, 0.5], ["C", "9e", 0.4553, 0, 0.5], ["O", "9e", 0.5909, 0, 0.5], ["O", "9e", 0.8649, 0, 0.5], ["O", "18f", 0.0106, 0.2088, 0.1826]], "relaxed_in": "r²SCAN", "starting_structure": "a measured one from the Crystallography Open Database"}, "values": {"gap_slope_with_pressure_meV_per_GPa": 17.4, "gap_slope_with_log_volume_eV": -1.82, "least_direct_gap_slope_with_log_volume_eV": -1.94, "hydrostatic_bulk_modulus_GPa": 105}, "ground_state": {"method": "r²SCAN", "program": "dft", "energy_above_hull_meV_per_atom": 5, "band_gap_eV": 5.69, "magnetic_order": "none"}, "notes_on_the_results": {"notes": ["With 2% less and more volume (steps of 0.02 in ln V), and the shape and atoms relaxed, the pressure changes by +2.19 and −2.00 GPa, which is a bulk modulus of 105 GPa. Each 1% of volume changes a by 0.21% and c by 0.57%.", "The r²SCAN gap changes by +35 meV when squeezed and by −38 meV when stretched, so dE/d ln V is −1.82 eV and dE/dP is 17.4 meV per GPa.", "The least direct gap changes by +38 meV when squeezed and by −40 meV when stretched, so its dE/d ln V is −1.94 eV and its dE/dP is 18.6 meV per GPa."]}, "run_times": {"this_property": ["r²SCAN relaxation in a fixed cell, 5 runs (20 atoms, 6×6×6 k-mesh): from 9 s (1 step) to 16 s (5 steps) on 16 vCPUs (AMD EPYC), summing to 57 s.", "r²SCAN single point with band energies, 3 runs (20 atoms, 54 k-points, bands at 33 k-points): 15 to 22 s each on 4 vCPUs, summing to 53 s.", "Together these used 19 vCPU-minutes."]}}